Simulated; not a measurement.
{"formula": "Cs2Te2O5", "space_group": "Pbca", "property": "band gap", "method": {"name": "HSE06, without phonons or spin–orbit coupling, but for the values that name the coupling", "program": "dft", "known_error": "In our tests on 150 semiconductors to which it gave 1 to 4 eV, HSE06 missed the measured gap by 0.3 eV on average, and was up to about 1 eV too narrow in ionic ones."}, "notes": ["The change that spin–orbit coupling makes to the gap is from HSE06 made self-consistent with it.", "HSE06's band edges weren't searched for again with the coupling, so its gap with that may really be narrower.", "In our tests on 16 gaps under 4 eV, HSE06 with the coupling was 0.2 eV narrower than measured on average, and it can be 1 eV narrower in an ionic crystal."], "caution": "The crystal's structure or ground state is in some doubt; see the notes after the results.", "structure": {"cell": {"a": 10.828, "b": 12.108, "c": 12.102}, "sites": [["Cs", "8c", 0.2153, 0.0044, 0.0047], ["Cs", "8c", 0.2485, 0.2473, 0.7528], ["Te", "8c", 0.0003, 0.2386, 0.4904], ["Te", "8c", 0.0041, 0.012, 0.2614], ["O", "8c", 0.0122, 0.6499, 0.6133], ["O", "8c", 0.0138, 0.6153, 0.3501], ["O", "8c", 0.0292, 0.611, 0.1109], ["O", "8c", 0.1685, 0.2289, 0.5063], ["O", "8c", 0.1727, 0.0016, 0.2713]], "relaxed_in": "r²SCAN", "starting_structure": "a calculated one from the Materials Project"}, "values": {"band_gap_eV": 3.83, "gap_type": "direct", "valence_top_at": "Γ", "conduction_bottom_at": "Γ", "least_direct_gap_eV": 3.83, "band_gap_with_spin_orbit_eV": 3.63, "least_direct_gap_with_spin_orbit_eV": 3.63}, "ground_state": {"method": "r²SCAN", "program": "dft", "energy_above_hull_meV_per_atom": 0, "band_gap_eV": 3.14, "band_gap_with_spin_orbit_eV": 2.95, "magnetic_order": "none"}, "notes_on_the_results": {"notes": ["The remaining notes are on the crystal's structure and ground state.", "The ground state's band edges weren't searched for again with spin–orbit coupling, so its gap with that may be too wide."]}, "run_times": {"this_property": ["HSE06 single point with band energies (72 atoms, 2 k-points, bands at 6 k-points): 1.8 min on 32 vCPUs (Intel Xeon).", "HSE06 single point (72 atoms, 2 k-points): 42 s on 32 vCPUs (Intel Xeon).", "HSE06+SOC single point (72 atoms, 2 k-points): 3.8 min on 32 vCPUs (Intel Xeon).", "Together these used 3.4 vCPU-hours."]}}